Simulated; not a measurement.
{"formula": "Cr2.25Fe0.75C", "space_group": "Pnma", "property": "random alloy", "of": {"alloy": "(Cr1-xFex)3C", "x": 0.25}, "method": {"name": "r²SCAN on a special quasirandom cell of 64 atoms, at 0 K and without the entropy of mixing", "program": "The DFT code, and icet 4.0 for the arrangement", "known_error": "We have no test on such alloys, and in our tests on eight alloys of two metals, the mixing energy missed the measured or fitted one by 17 meV per atom on average, and by 48 in Cu–Au."}, "notes": ["In our tests on metals, r²SCAN made strong magnets' moments 14% too large on average, and gave moments to many that have no magnetic order, which can also shift a mixing energy.", "Fe is spread evenly over 2 kinds of site, though real atoms may prefer one.", "r²SCAN puts the magnetic metals Cr, Fe and Co too low in energy beside many of their compounds, so one that has been made can seem unstable, most of all where that element is among its competing phases. In our tests, the formation energies of CoSb, Co₂P, Zr₂Co, HfCo₂, FeGe, FeSi and Cr₃Si lay about 0.1 to 0.2 eV per atom above measured ones, but those of Pt's alloys with Cr or Fe (CrPt₃, FePt, FePt₃ and Fe₃Pt) lay about as far below."], "values": {"mixing_energy_meV_per_atom": 25.1, "interaction_parameter_eV_per_shared_site": 0.179, "formation_energy_eV_per_atom": 0.147, "net_spin_moment_μB_per_atom": 0.33, "mean_sizes_of_spin_moments_in_atomic_spheres_μB": {"Cr": 0.98, "Fe": 2.11}, "density_g_per_cm3": 7.29, "volume_Å3_per_atom": 9.74, "volume_above_vegards_law_percent": 0.2}, "structure": {"cell": {"a": 5.187, "b": 6.629, "c": 4.53}, "sites": [[{"Cr": 0.75, "Fe": 0.25}, "4c", 0.0298, 0.25, 0.1546], [{"Cr": 0.75, "Fe": 0.25}, "8d", 0.1776, 0.0597, 0.6584], ["C", "4c", 0.3757, 0.25, 0.9329]], "relaxed_in": "r²SCAN", "starting_structure": "one between the relaxed Cr3C and Fe3C, both begun in the structure of Cr3C, which is a calculated one from the Materials Project"}, "ground_state": {"method": "r²SCAN", "program": "dft", "energy_above_hull_meV_per_atom": 150}, "notes_on_the_results": {"notes": ["Among measured and predicted phases the hull is of Cr3C2 (Pnma), Cr and Fe, and lies 125 meV per atom below the end members in this structure, from which the mixing energy is taken.", "The mixing energy takes the end members on the cell's own k-points, and would be 25.2 meV per atom with them on their usual meshes. In our tests on small cells of metals, the k-points left errors of up to 4 meV per atom in the mixing energy.", "The cell's spins were started in the ferrimagnetic order that was found for Cr3C, but any on Fe as they lie in Fe3C. No other start was tried, so a lower state may exist, and a real alloy's spins may be disordered. The mixing energy is taken from each end member's own lowest state, which for Fe3C is ferromagnetic.", "Of its spins, 19 of the 35 on Cr ended against the net moment, and 8 of the 35 on Cr had turned over.", "The structure is the supercell's average, in Cr3C's symmetry, and the atoms lie up to 0.14 Å from its sites. A learned potential took the relaxation's first steps, and DFT finished it.", "The formation energy is relative to antiferromagnetic bcc Cr, ferromagnetic bcc Fe and graphite."]}, "run_times": {"this_property": ["r²SCAN single point, 2 runs (16 atoms, 72 k-points, spin-polarised): 33 to 71 s each on 4 vCPUs.", "r²SCAN single point, 55 runs (16 atoms, spin-polarised, light settings): from 38 s to 11 min (both of those: 300 k-points) on 16 vCPUs, summing to 3.5 h.", "r²SCAN single point, 2 runs (16 atoms, 300 k-points, spin-polarised, light settings): 4.7 to 5.2 min each on 32 vCPUs (AMD EPYC).", "r²SCAN relaxation (16 atoms, 240 k-points, 7 steps): 60 s on 4 vCPUs (Intel Xeon Platinum 8375C).", "r²SCAN relaxation, 3 runs (16 atoms, 240 k-points): from 11 s (7 steps) to 36 s (spin-polarised, 10 steps) on 16 vCPUs (AMD EPYC), summing to 79 s.", "r²SCAN single point, 2 runs (16 atoms): 13 s (300 k-points, light settings) and 27 s (560 k-points) on 4 vCPUs (AMD EPYC).", "r²SCAN single point, 12 runs (16 atoms, spin-polarised): from 7 s (280 k-points, light settings) to 41 s (300 k-points, light settings) on 16 vCPUs, summing to 4.4 min.", "r²SCAN relaxation, 2 runs (16 atoms, 240 k-points, spin-polarised): 5.5 min (8 steps) and 5.7 min (7 steps) on 16 vCPUs (AMD EPYC).", "r²SCAN single point with band energies (16 atoms, 560 k-points, bands at 250 k-points, spin-polarised): 29 s on 16 vCPUs (AMD EPYC).", "The learned potential PET-OMat, first guess at the structure, which DFT may not use (16 atoms): 8 s on 4 vCPUs (AMD EPYC).", "r²SCAN single point, 2 runs (16 atoms): 13 s (280 k-points, light settings) and 16 s (72 k-points, spin-polarised) on 4 vCPUs (AMD EPYC).", "r²SCAN single point, 21 runs (spin-polarised): from 10 s (16 atoms, 280 k-points, light settings) to 14 min (64 atoms, 180 k-points) on 16 vCPUs, summing to 21 min.", "r²SCAN relaxation, 7 runs (spin-polarised): from 19 s (16 atoms, 240 k-points, 2 steps) to 18 min (64 atoms, 4×4×4 k-mesh, 6 steps) on 16 vCPUs (AMD EPYC), summing to 21 min.", "r²SCAN single point with band energies (16 atoms, 560 k-points, bands at 250 k-points, spin-polarised): 38 s on 16 vCPUs (AMD EPYC).", "The learned potential PET-OMat, relaxations of the shaken end members, with the choice of their supercell (64 atoms): 30 s on 4 vCPUs (AMD EPYC).", "icet and the learned potential PET-OMat, search for a special quasirandom structure, and its relaxation to start DFT from (64 atoms): 40 s on 4 vCPUs (AMD EPYC).", "r²SCAN relaxation, unconverged (64 atoms, 4×4×4 k-mesh, spin-polarised, 7 steps): 25 min on 16 vCPUs (AMD EPYC).", "Together these used 84 vCPU-hours.", "Its runs, timed or not, include those on its pure end members."]}}